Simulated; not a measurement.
{"formula": "AlAs", "space_group": "P6_3mc", "property": "point defect", "of": {"defect": "N on As's site"}, "method": {"name": "r²SCAN supercell at one k-point, searched from several starting structures in PBEsol, corrected for its size, and set against HSE06's band edges", "program": "VASP 6.6.1, with our DFT code for the band edges and the permittivity, and pydefect 0.10.1 for the correction"}, "notes": ["Charges from +2 to −2 were calculated, in a supercell of 48 atoms whose images lie 10.4 Å apart. There, at one mean-value k-point, away from Γ, VASP relaxed 18 defect structures with PBEsol, and then, with r²SCAN, the best at each charge that the defect held. A relaxation stops, often at its first step in the second functional, once it is predicted to gain under 4 meV more in the first or 8 meV in the second, and that gain is counted. One that runs out of steps may have up to 50 meV left. The size correction (after Kumagai and Oba) uses a static permittivity of 10.0 to 10.7 by axis.", "N₂ is taken as no richer than at 1000 K and 1 bar, and all else is at 0 K.", "The remaining notes are on the crystal's structure and ground state.", "The gap in r²SCAN is typically 20 to 30% too narrow, by our tests."], "caution": "Some of these results are doubtful; see the notes after them.", "structure": {"cell": {"a": 4.007, "c": 6.586}, "sites": [["Al", "2b", "1/3", "2/3", 0], ["As", "2b", "1/3", "2/3", 0.3744]], "relaxed_in": "r²SCAN", "starting_structure": "a calculated one from the Alexandria database"}, "values": {"host_band_gap_eV": 2.39, "stable_charges": [0, -1], "transition_levels": [{"charges": "0/-1", "above_valence_band_eV": 2.35, "below_conduction_band_eV": 0.05}], "formation_energy_with_fermi_level_at_valence_band_top_eV": {"0": 2.1, "-1": 4.44, "-2": 6.98}, "formation_energy_with_fermi_level_in_mid_gap_eV": 2.1, "growth_for_these_energies": {"favours_the_defect": "most", "chemical_potentials_from_elements_at_0_K_eV": {"N": -2.02, "As": 0.0}, "in_equilibrium_with": ["solid AlN from the Materials Project"]}, "unpaired_electrons": {"0": 0, "-1": 1}}, "ground_state": {"method": "r²SCAN", "program": "our DFT code", "energy_above_hull_meV_per_atom": 6, "magnetic_order": "none"}, "notes_on_the_results": {"notes": ["Aligned by the mean electrostatic potential, HSE06's valence-band top lies 0.22 eV below r²SCAN's, and its conduction-band bottom 0.05 eV above r²SCAN's, whose gap is 2.12 eV with the supercell's settings. Unless it is said below, a deep level stays put while those edges move, so its depth changes by that edge's shift.", "At a charge of 0, it has 4 Al at 2.02 Å, where As had 4 Al at 2.46 Å. At a charge of −1, with one unpaired electron and 47% of the atoms' spin on one N and four Al, it has 4 Al at 2.00 Å, where As had 4 Al at 2.46 Å.", "With the Fermi level at the valence-band top, the formation energy is 4.56 eV at a charge of +2. By these runs that charge is never stable, and in a larger cell the defect may not keep it.", "At a charge of −2, where it isn't stable, the last carriers may be the band's own, which only so small a cell holds near the defect. The level (0/−1) lies inside r²SCAN's own conduction band, and would leave the gap if it moved with that edge to HSE06's. The level (0/−1) lies so near the conduction-band bottom that the charge −1 may not be stable. An electron that might trap itself beside it wasn't sought. Only the nearest neighbours are listed, so longer bonds may be left out.", "The remaining notes are on the crystal's structure and ground state.", "The crystal lies 6 meV per atom above another structure of this formula, a measured one (COD 1540257) in space group F-43m."], "on_the_method": {"known_error": "This sort of defect wasn't checked systematically, but donors' levels deeper than 0.1 eV were 0.4 eV from measured ones on average, and anion vacancies' 0.6 eV; formation energies were 0.5 eV off for Schottky and Frenkel pairs, nearly all in halides, and a like calculation of neutral oxygen vacancies was 0.8 eV off."}}, "run_times": {"this_property": ["Our DFT code, r²SCAN single point (4 atoms, 144 k-points): 5 s on 4 vCPUs (Intel Xeon).", "Our DFT code, HSE06 single point with band energies (4 atoms, 144 k-points, bands at 1 k-point): 11 s on 16 vCPUs (Intel Xeon).", "Our DFT code, r²SCAN single point with band energies (4 atoms, 245 k-points, bands at 4 k-points): 6 s on 4 vCPUs (Intel Xeon).", "Our DFT code, r²SCAN DFPT Γ-point phonons, permittivity and Born charges with their ground state (4 atoms, 196 k-points, 600-point k-mesh for the density and further k-points of its own for the field's response): 38 s on 4 vCPUs (AMD EPYC).", "pydefect, finite-size charge corrections, 17 runs: 2 to 4 s each on 4 vCPUs, summing to 50 s.", "Its runs, timed or not, include those on the perfect crystal, and any on an element, but not those behind its hull of competing phases."]}}